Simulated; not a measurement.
{"formula": "Mg2SnSiP4", "space_group": "I-4", "property": "Seebeck coefficient against doping and temperature", "of": {"carriers": "electrons"}, "method": {"name": "Boltzmann equation at a constant relaxation time, on HSE06's bands with spin–orbit coupling, as our own script fitted them to its levels and r²SCAN's", "program": "The DFT code and BoltzTraP2 26.3.1"}, "notes": ["BoltzTraP2 interpolated the bands from 364 k-points that symmetry leaves distinct, and misses further points near the edges by about 1 meV.", "Each mass is that of one parabolic band with as many electrons and the same conductivity or Seebeck coefficient.", "The values without an axis are for grains of all orientations side by side.", "While one sign of carrier conducts, the coefficient depends on how the relaxation time changes with energy, and not on its length. The second set of values has scattering in proportion to the density of states, which in doped crystals missed measurements by more, nearly always falling short, and sometimes had the wrong sign.", "Doping only moves the Fermi level in the static crystal's bands, which is crude at 10²¹ per cm³. Phonon drag and polarons are left out, and whether the crystal can be so doped or so heated isn't calculated.", "The remaining notes are on the crystal's structure and ground state.", "The gap in r²SCAN is typically 20 to 30% too narrow, by our tests."], "caution": "Some of these results are doubtful; see the notes after them.", "values": {"net_doping_per_cm3": [1e+18, 1e+19, 1e+20, 1e+21], "seebeck_coefficient_microvolt_per_K": {"300 K": [-420, -235, -116, -42], "600 K": [-563, -369, -199, -82], "900 K": [-644, -447, -262, -118]}, "seebeck_coefficient_with_scattering_by_density_of_states_microvolt_per_K": {"300 K": [-341, -152, -33, -14], "600 K": [-448, -254, -98, -27], "900 K": [-525, -330, -154, -42]}, "seebeck_coefficient_by_axis_microvolt_per_K": {"a": {"300 K": [-410, -224, -107, -42], "600 K": [-551, -357, -192, -84], "900 K": [-638, -442, -259, -122]}, "c": {"300 K": [-450, -267, -135, -42], "600 K": [-589, -394, -212, -79], "900 K": [-656, -458, -267, -110]}}, "conductivity_over_relaxation_time_1e18_per_ohm_m_s": {"300 K": [0.062, 0.62, 5.5, 45], "600 K": [0.055, 0.54, 5.1, 44], "900 K": [0.05, 0.49, 4.8, 41]}, "conductivity_over_relaxation_time_by_axis_1e18_per_ohm_m_s": {"a": {"300 K": [0.07, 0.69, 5.4, 42], "600 K": [0.056, 0.55, 5.0, 41], "900 K": [0.049, 0.48, 4.6, 39]}, "c": {"300 K": [0.046, 0.48, 5.6, 50], "600 K": [0.052, 0.53, 5.5, 49], "900 K": [0.052, 0.52, 5.2, 46]}}, "fermi_level_above_the_conduction_band_bottom_eV": {"300 K": [-0.06, 0.01, 0.11, 0.34], "600 K": [-0.19, -0.06, 0.08, 0.33], "900 K": [-0.35, -0.17, 0.03, 0.31]}, "conductivity_mass_in_electron_masses": {"300 K": [0.45, 0.46, 0.52, 0.63], "600 K": [0.51, 0.52, 0.55, 0.65], "900 K": [0.57, 0.57, 0.59, 0.68]}, "seebeck_mass_in_electron_masses": {"300 K": [0.56, 0.6, 0.93, 1.4], "600 K": [0.86, 0.88, 1.0, 1.4], "900 K": [1.1, 1.1, 1.2, 1.5]}, "highest_power_factor_over_relaxation_time_1e10_W_per_m_K2_s": {"300 K": 8.0, "600 K": 30, "900 K": 57}, "doping_at_that_power_factor_per_cm3": {"300 K": 9e+20, "600 K": 1e+21, "900 K": 1e+21}, "seebeck_coefficient_at_that_power_factor_microvolt_per_K": {"300 K": -44, "600 K": -82, "900 K": -118}, "with_a_coefficient_of_at_least_100_microvolt_per_K": {"highest_power_factor_over_relaxation_time_1e10_W_per_m_K2_s": {"300 K": 7.7, "600 K": 28}, "doping_at_that_power_factor_per_cm3": {"300 K": 1e+20, "600 K": 6e+20}, "seebeck_coefficient_at_that_power_factor_microvolt_per_K": {"300 K": -102, "600 K": -101}}, "gap_of_these_bands_eV": 2.33}, "structure": {"cell": {"a": 5.8, "c": 10.888}, "sites": [["Mg", "2a", 0, 0, 0], ["Mg", "2c", 0, 0.5, 0.25], ["Sn", "2b", 0, 0, 0.5], ["Si", "2d", 0, 0.5, 0.75], ["P", "8g", 0.2287, 0.273, 0.8661]], "relaxed_in": "r²SCAN", "starting_structure": "a calculated one from the Open Quantum Materials Database"}, "ground_state": {"method": "r²SCAN", "program": "dft", "energy_above_hull_meV_per_atom": 4, "magnetic_order": "none"}, "notes_on_the_results": {"notes": ["The bands are r²SCAN's, corrected by a fit to HSE06's own levels at 56 k-points. Near the edges the fit misses a point that is left out of it by about 3 meV, on average.", "The bands have a gap of 2.33 eV, against a gap of 1.96 eV in r²SCAN with spin–orbit coupling.", "Within 0.3 eV of their bottom, the conduction bands have minima at Γ (one valley), at the zone-boundary point k = (0, 0, 1) (one valley, 0.10 eV higher), at a point near k = (0.03, 0.1, 0.99) (4 valleys, with one spin, 0.25 eV higher) and at a point near k = (0.03, 0.1, 0.99) (4 valleys, with one spin, 0.27 eV higher). Here k is in the reciprocal axes of the conventional cell. Valleys with a barrier of under 15 meV between them count as one. Where the coupling parts the spins, a valley that is named for a point may lie beside it.", "The highest power factor is sought among the dopings of 10¹⁷ to 10²¹ per cm³ that give the coefficient the carriers' own sign, and leave the Fermi level within 0.5 eV of the gap. At 600 and 900 K it is still rising at one of those limits. At 300 and 600 K its coefficient is under 100 μV/K in size, so the carriers' own conduction of heat would leave a poor thermoelectric."], "on_the_method": {"known_error": "In our only tests with gaps over 1 eV in r²SCAN, on three oxides and TiCoSb, whose gaps reach 2.2 eV, it fell short of all 14 measured coefficients, typically by a third."}}, "run_times": {"this_property": ["r²SCAN+SOC single point with band energies, 4 runs (8 atoms, 4×4×4 k-mesh): from 17 s (bands at 34 k-points) to 28 s (bands at 150 k-points) on 16 vCPUs (AMD EPYC), summing to 93 s.", "r²SCAN+SOC single point with band energies, 2 runs (8 atoms, 4×4×4 k-mesh): 16 s (bands at 8 k-points) and 17 s (bands at 4 k-points) on 4 vCPUs (AMD EPYC).", "Gaussian-process model of a hybrid's correction to the bands, 3 runs: 2 to 3 s each on 4 vCPUs (AMD EPYC), summing to 7 s.", "HSE06+SOC single point with band energies, 2 runs (8 atoms, 32 k-points, light settings): 2.7 min (bands at 28 k-points) and 3.2 min (bands at 20 k-points) on 16 vCPUs.", "BoltzTraP2, band interpolation and Boltzmann transport (8 atoms, 16 bands, 364 irreducible k-points): 9 s on 4 vCPUs (AMD EPYC).", "BoltzTraP2, band interpolation and search for valleys (8 atoms, 16 bands, 364 irreducible k-points): 4 s on 4 vCPUs (AMD EPYC).", "Together these used 2.0 vCPU-hours."]}}